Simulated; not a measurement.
{"formula": "BaTiO3", "space_group": "P4mm", "property": "a dopant's or impurity's charge states, levels and formation energy", "of": {"defect": "interstitial Ru"}, "series": ["Guests between the atoms in BaTiO3 (P4mm)", "Ru between the atoms in different crystals"], "results": {"r²SCAN": {"method": {"name": "r²SCAN supercell at one k-point, searched from several starting structures in PBEsol, with more supplied afterwards, corrected for its size, and set against HSE06's band edges, with the energies of the states that are stable or nearly so from a larger supercell of 130 atoms", "program": "VASP 6.6.1 for the supercells and the alignment of the band edges, and our DFT code for the host's permittivities, gap in HSE06 and competing phases, with our own scripts for the search, the relaxations and the size correction", "known_error": "As it's run here, against 10 measured levels of interstitials (all in Si or Ge), this method was 0.08 eV off on average, or 7% of the gap (18% at worst), where guessing mid-gap is 27% off. Any that it didn't find in the gap (2) count as at its edge. That passed our mark. As it's run here, against 33 measured levels of 4d and 5d metals on a site (21 in Si or Ge), this method was 0.18 eV off on average, or 14% of the gap (35% at worst), and mostly too high, where guessing mid-gap is 26% off. Any that it didn't find in the gap (5) count as at its edge. That passed our mark. The tests of the method as it's run here weren't blind: the calculation, and our rules for which values count, were refined after results on those cases had been seen, though nothing was fitted to them. Formation energies were checked only for 8 interstitial 3d metals in Si, and were 0.43 eV (16%) from measured ones on average, and mostly too low.", "formation_energies": "They are VASP's, all lowered by 0.63 eV, which is our DFT code's difference from it on single points at a charge of +3, each with its own elements. That is because VASP's PAW files here are lighter. At a charge of +6 the shifted energy still lies about 0.18 eV above our DFT code's. The codes' difference can change with the guest's valence and bonds, so at another charge most of that shift may not apply."}, "values": {"host_band_gap_in_HSE06_eV": 3.31, "stable_charges": [6, 5, 3, 2, 1, 0], "further_charges_may_be_stable": true, "transition_levels": [{"charges": "+6/+5", "above_valence_band_eV": 0.45, "below_conduction_band_eV": 2.85}, {"charges": "+5/+3", "above_valence_band_eV": 1.02, "below_conduction_band_eV": 2.28}, {"charges": "+3/+2", "above_valence_band_eV": 1.98, "below_conduction_band_eV": 1.32}, {"charges": "+2/+1", "above_valence_band_eV": 2.0, "below_conduction_band_eV": 1.31}, {"charges": "+1/0", "above_valence_band_eV": 2.86, "below_conduction_band_eV": 0.45}], "formation_energy_with_fermi_level_at_valence_band_top_eV": {"+6": -3.81, "+5": -3.36, "+4": -2.32, "+3": -1.31, "+2": 0.67, "+1": 2.67, "0": 5.53}, "formation_energy_with_fermi_level_in_mid_gap_eV": 3.65, "growth_for_these_energies": {"favours_the_defect": "most", "chemical_potentials_from_elements_at_0_K_eV": {"Ru": 0.0}, "in_equilibrium_with": ["elemental Ru"]}, "unpaired_electrons": {"+6": 2, "+5": 3, "+3": 3, "+2": 2, "+1": 1, "0": 0}, "capture_of_a_carrier": {"charge_before": 2, "captures": "hole", "zero_phonon_line_eV": 1.98, "relaxation_energy_eV": 0.95, "mean_phonon_energy_meV": 53, "huang_rhys_factor": 17.9, "classical_barrier_to_nonradiative_capture_eV": 0.28, "emission_peak_if_radiative_eV": 1.03, "emission_width_at_300_K_eV": 0.6}}, "bader_charges": {"method": "Bader's partition of r²SCAN's density in our DFT code, on VASP's structures and spins, in units of e. They are usually much smaller than formal charges.", "by_the_cell's_charge": {"+6": {"guest": 2.25, "nearest_neighbours": [{"element": "O", "count": 6, "mean_charge": -1.08, "in_the_perfect_crystal": -1.29}]}, "+5": {"guest": 2.13, "nearest_neighbours": [{"element": "O", "count": 6, "mean_charge": -1.15, "in_the_perfect_crystal": -1.29}]}, "+3": {"guest": 1.36, "nearest_neighbours": [{"element": "O", "count": 4, "mean_charge": -1.19, "in_the_perfect_crystal": -1.3}]}, "+2": {"guest": 1.03, "nearest_neighbours": [{"element": "O", "count": 4, "mean_charge": -1.24, "in_the_perfect_crystal": -1.3}]}, "+1": {"guest": 0.72, "nearest_neighbours": [{"element": "O", "count": 4, "mean_charge": -1.24, "in_the_perfect_crystal": -1.3}]}, "0": {"guest": 0.46, "nearest_neighbours": [{"element": "O", "count": 4, "mean_charge": -1.25, "in_the_perfect_crystal": -1.3}]}}}, "second_code": {"method": "Our DFT code repeated the stable states in r²SCAN as single points on VASP's structures and spins, with its own PAW files and its own energies of the elements. It then searched each for a lower electronic state, with the spin free and the atoms held. The structures, the band edges, any change in a larger supercell and any hydrogen-like estimate are taken from the first calculation, so those aren't checked.", "levels_above_valence_band": {"(+6/+5)": {"VASP_eV": 0.45, "dft_eV": 0.49, "difference_as_percent_of_the_gap": 1.2}, "(+5/+3)": {"VASP_eV": 1.02, "dft_eV": 1.09, "difference_as_percent_of_the_gap": 2.1}, "(+3/+2)": {"VASP_eV": 1.98, "dft_eV": 1.94, "difference_as_percent_of_the_gap": -1.3}, "(+2/+1)": {"VASP_eV": 2.0, "dft_eV": 2.06, "difference_as_percent_of_the_gap": 1.8}, "(+1/0)": {"VASP_eV": 2.86, "dft_eV": 2.91, "difference_as_percent_of_the_gap": 1.5}}, "formation_energy_from_the_elements_in_mid_gap": {"dft_eV": 3.65, "difference_as_percent": -14.8}, "search_by_charge": {"+6": "It found no state more than 0.05 eV lower.", "+5": "It found no state more than 0.05 eV lower.", "+3": "It found no state more than 0.05 eV lower.", "+2": "It found no state more than 0.05 eV lower.", "+1": "It found no state more than 0.05 eV lower.", "0": "It found no state more than 0.05 eV lower."}}, "g0w0": {"method": "Our DFT code ran G₀W₀ from r²SCAN, without spin–orbit coupling, on the host's own cell, with a k-mesh of 4×4×4, and on the defect's closed shells, with the supercell's 60 sites and one k-point. A closed shell's quasiparticle gives the level with the atoms held, and our own code corrects that for the cell's size, taking its charge as a point. VASP's energy of the relaxation that follows is added where an electron leaves, and subtracted where one arrives. A level that takes several electrons at once is the mean of its steps. These levels weren't converged in the cell's size or checked against measurements, and a d or f level can depend strongly on the functional from which G₀W₀ starts.", "host's_gap_eV": 3.32, "levels": {"(+1/0)": {"r²SCAN's_level_as_percent_of_HSE06's_gap": 87, "G₀W₀'s_level_above_its_valence_band_eV": 2.8, "as_percent_of_its_gap": 84, "steps": [{"from_charge": 0, "to_charge": 1, "G₀W₀'s_level_with_the_atoms_held_eV": 2.36, "r²SCAN's_relaxation_energy_eV": 0.46, "change_in_a_larger_supercell_eV": -0.02}]}}}}, "HSE06": {"method": {"name": "HSE06 supercell at one k-point, with the atoms relaxed from where r²SCAN left them after a search in PBEsol, and from the structures that were supplied afterwards, and corrected for its size, with r²SCAN's changes of energy in a larger supercell of 130 atoms", "program": "Our DFT code, after the semilocal runs in VASP 6.6.1, with our own scripts for the search, the relaxations and the size correction", "known_error": "As it's run here, against 9 measured levels of interstitials (all in Si or Ge), this method was 0.13 eV off on average, or 12% of the gap (28% at worst), where guessing mid-gap is 26% off. Any that it didn't find in the gap (2) count as at its edge. That missed our pass mark, since it lacked over a fifth of the levels. It gave no value for 1 more. As it's run here, against 33 measured levels of 4d and 5d metals on a site (21 in Si or Ge), this method was 0.12 eV off on average, or 10% of the gap (32% at worst), and mostly too high, where guessing mid-gap is 26% off. Any that it didn't find in the gap (6) count as at its edge. That passed our mark. The tests of the method as it's run here weren't blind: the calculation, and our rules for which values count, were refined after results on those cases had been seen, though nothing was fitted to them."}, "values": {"host_band_gap_eV": 3.35, "stable_charges": [6, 5, 3, 2, 1, 0], "further_charges_may_be_stable": true, "transition_levels": [{"charges": "+6/+5", "above_valence_band_eV": 0.08, "below_conduction_band_eV": 3.26}, {"charges": "+5/+3", "above_valence_band_eV": 0.86, "below_conduction_band_eV": 2.49}, {"charges": "+3/+2", "above_valence_band_eV": 1.84, "below_conduction_band_eV": 1.51}, {"charges": "+2/+1", "above_valence_band_eV": 2.12, "below_conduction_band_eV": 1.23}, {"charges": "+1/0", "above_valence_band_eV": 3.03, "below_conduction_band_eV": 0.31}]}}, "DD-RSH-CAM": {"method": {"name": "DD-RSH-CAM supercell at one k-point, with the atoms relaxed from where r²SCAN left them after a search in PBEsol, and from the structures that were supplied afterwards, and corrected for its size, with r²SCAN's changes of energy in a larger supercell of 130 atoms", "program": "Our DFT code, after the semilocal runs in VASP 6.6.1, with our own scripts for the search, the relaxations and the size correction", "known_error": "As it's run here, against 9 measured levels of interstitials (all in Si or Ge), this method was 0.23 eV off on average, or 20% of the gap (54% at worst), and mostly too high, where guessing mid-gap is 26% off. Any that it didn't find in the gap (2) count as at its edge. That missed our pass mark, since it lacked over a fifth of the levels. It gave no value for 1 more. As it's run here, against 31 measured levels of 4d and 5d metals on a site (21 in Si or Ge), this method was 0.17 eV off on average, or 13% of the gap (32% at worst), and mostly too high, where guessing mid-gap is 25% off. Any that it didn't find in the gap (6) count as at its edge. That passed our mark. It gave no value for 2 more. The tests of the method as it's run here weren't blind: the calculation, and our rules for which values count, were refined after results on those cases had been seen, though nothing was fitted to them."}, "values": {"host_band_gap_eV": 4.31, "stable_charges": [6, 5, 4, 3, 2, 1, 0], "further_charges_may_be_stable": true, "transition_levels": [{"charges": "+6/+5", "above_valence_band_eV": 0.5, "below_conduction_band_eV": 3.81}, {"charges": "+5/+4", "above_valence_band_eV": 1.08, "below_conduction_band_eV": 3.23}, {"charges": "+4/+3", "above_valence_band_eV": 1.25, "below_conduction_band_eV": 3.06}, {"charges": "+3/+2", "above_valence_band_eV": 2.39, "below_conduction_band_eV": 1.92}, {"charges": "+2/+1", "above_valence_band_eV": 2.82, "below_conduction_band_eV": 1.5}, {"charges": "+1/0", "above_valence_band_eV": 3.81, "below_conduction_band_eV": 0.5}], "capture_of_a_carrier": {"charge_before": 2, "captures": "hole", "zero_phonon_line_eV": 2.39, "relaxation_energy_eV": 1.08, "mean_phonon_energy_meV": 62, "huang_rhys_factor": 17.4, "classical_barrier_to_nonradiative_capture_eV": 0.4, "emission_peak_if_radiative_eV": 1.31, "emission_width_at_300_K_eV": 0.67}}}}, "formation_energy_from_the_elements_in_mid_gap": {"about": "The guest comes from its element at 0 K, and any atom that it replaces returns to its own, so no compound limits their chemical potentials. The Fermi level is in the middle of HSE06's gap, and each method has its own lowest charge there. The elements have r²SCAN's structures and magnetic orders in each method, but for weak moments and moves worth under 0.05 eV, and any change that r²SCAN found in a larger supercell is added in each. Unless it's noted otherwise, the r²SCAN and rev-vdW-DF2 values are VASP's, shifted by our DFT code's difference from it on single points in r²SCAN. The HSE06 value comes from the same code and supercells as its levels, with no dispersion forces. The rev-vdW-DF2 value comes from single points in VASP on r²SCAN's structures and spins, at each charge within 0.5 eV of the lowest in r²SCAN. HSE06's and rev-vdW-DF2's formation energies haven't been checked against measurements. HSE06's value rests on elemental Ru, and a hybrid is poorly suited to a metal with partly filled d bands. The shift of VASP's values is 0.63 eV downwards.", "r²SCAN": {"program": "VASP, shifted towards our DFT code", "charge": 3, "energy_eV": 3.65}, "HSE06": {"program": "our DFT code", "charge": 3, "energy_eV": 3.19, "by_charge_with_fermi_level_at_valence_band_top_eV": {"+6": -3.64, "+5": -3.55, "+3": -1.83, "+2": 0.0, "+1": 2.12, "0": 5.15}}, "rev-vdW-DF2": {"program": "VASP, shifted towards our DFT code", "charge": 3, "energy_eV": 4.24}, "agreement": {"on_the_sign": "they agree", "spread_eV": 1.05, "spread_as_percent_of_the_mean_size": 28}}, "explaining_quantities": {"about": "These are for the first supercell, and the charges that came out stable, except those whose energy is only an estimate. Each functional relaxes from the last one's structure, and stops once it's predicted to gain under 8 meV more (16 in r²SCAN, after its first step), so distances may be a few hundredths of an Å off its own minimum, or still the last one's. One k-point can split bonds that should be equal, by as much as 6% for a soft centre in a narrow gap, and so a splitting of that size doesn't show a real distortion. A guest's move off its site may be false too. Orbitals are Kohn–Sham ones at the supercell's one k-point, which misses the band edges, and count from that functional's own valence-band top with no correction for the cell's charge, so they aren't transition levels. The nearest atoms needn't all be bonded.", "host_band_edges_on_r²SCAN's_structure_with_the_mean_potentials_aligned": {"r²SCAN": {"valence_band_top_eV": 0.0, "conduction_band_bottom_eV": 2.18}, "HSE06": {"valence_band_top_eV": -0.72, "conduction_band_bottom_eV": 2.58}}, "r²SCAN": {"moments_and_shares": "within VASP's atomic spheres", "by_charge": {"+6": {"nearest_atoms_Å": {"O": [1.84, 1.85, 1.9, 1.92, 2.01, 2.06]}, "largest_move_of_a_host_atom_Å": 2.87, "the_cell's_moment_μB": 2, "moment_on_the_guest_μB": 1.27, "highest_filled_orbital": {"eV": -0.04, "percent_on_the_guest": 45}, "lowest_empty_orbital": {"eV": 0.33, "percent_on_the_guest": 50}}, "+5": {"nearest_atoms_Å": {"O": [1.88, 1.9, 1.95, 2.0, 2.02, 2.1]}, "largest_move_of_a_host_atom_Å": 3.32, "the_cell's_moment_μB": 3, "moment_on_the_guest_μB": 1.94, "highest_filled_orbital": {"eV": -0.04, "percent_on_the_guest": 44}, "lowest_empty_orbital": {"eV": 1.5, "percent_on_the_guest": 62}}, "+3": {"nearest_atoms_Å": {"O": [1.93, 1.94, 1.94, 1.94]}, "largest_move_of_a_host_atom_Å": 0.7, "the_cell's_moment_μB": 3, "moment_on_the_guest_μB": 2.14, "highest_filled_orbital": {"eV": 0.59, "percent_on_the_guest": 67}, "lowest_empty_orbital": {"eV": 1.72, "percent_on_the_guest": 69}}, "+2": {"nearest_atoms_Å": {"O": [2.02, 2.02, 2.03, 2.03]}, "largest_move_of_a_host_atom_Å": 0.57, "the_cell's_moment_μB": 2, "moment_on_the_guest_μB": 1.53, "highest_filled_orbital": {"eV": 1.01, "percent_on_the_guest": 68}, "lowest_empty_orbital": {"eV": 1.77, "percent_on_the_guest": 51}}, "+1": {"nearest_atoms_Å": {"O": [2.08, 2.08, 2.08, 2.08], "Ba": [2.57, 2.59]}, "largest_move_of_a_host_atom_Å": 0.56, "the_cell's_moment_μB": 1, "moment_on_the_guest_μB": 0.86, "highest_filled_orbital": {"eV": 0.88, "percent_on_the_guest": 70}, "lowest_empty_orbital": {"eV": 2.25, "percent_on_the_guest": 67}}, "0": {"nearest_atoms_Å": {"O": [2.08, 2.08, 2.09, 2.08], "Ba": [2.59]}, "largest_move_of_a_host_atom_Å": 0.59, "the_cell's_moment_μB": 0, "highest_filled_orbital": {"eV": 2.09, "percent_on_the_guest": 69}, "lowest_empty_orbital": {"eV": 2.63, "percent_on_the_guest": 2}}}}, "HSE06": {"moments_and_shares": "Hirshfeld's and Voronoi's, in our DFT code", "by_charge": {"+6": {"nearest_atoms_Å": {"O": [1.8, 1.81, 1.88, 1.9, 2.05, 2.06]}, "largest_move_of_a_host_atom_Å": 2.85, "the_cell's_moment_μB": 2, "moment_on_the_guest_μB": 1.23, "highest_filled_orbital": {"eV": -0.22, "percent_on_the_guest": 33}, "lowest_empty_orbital": {"eV": 1.52, "percent_on_the_guest": 43}}, "+5": {"nearest_atoms_Å": {"O": [1.85, 1.86, 1.95, 1.99, 2.03, 2.11]}, "largest_move_of_a_host_atom_Å": 3.32, "the_cell's_moment_μB": 3, "moment_on_the_guest_μB": 1.93, "highest_filled_orbital": {"eV": -0.18, "percent_on_the_guest": 32}, "lowest_empty_orbital": {"eV": 2.73, "percent_on_the_guest": 53}}, "+3": {"nearest_atoms_Å": {"O": [1.92, 1.92, 1.92, 1.92]}, "largest_move_of_a_host_atom_Å": 0.74, "the_cell's_moment_μB": 3, "moment_on_the_guest_μB": 2.08, "highest_filled_orbital": {"eV": 0.55, "percent_on_the_guest": 60}, "lowest_empty_orbital": {"eV": 3.05, "percent_on_the_guest": 59}}, "+2": {"nearest_atoms_Å": {"O": [2.02, 2.02, 2.02, 2.02]}, "largest_move_of_a_host_atom_Å": 0.56, "the_cell's_moment_μB": 2, "moment_on_the_guest_μB": 1.44, "highest_filled_orbital": {"eV": 0.91, "percent_on_the_guest": 57}, "lowest_empty_orbital": {"eV": 3.12, "percent_on_the_guest": 38}}, "+1": {"nearest_atoms_Å": {"O": [2.08, 2.08, 2.08, 2.08], "Ba": [2.55, 2.57]}, "largest_move_of_a_host_atom_Å": 0.55, "the_cell's_moment_μB": 1, "moment_on_the_guest_μB": 0.76, "highest_filled_orbital": {"eV": 1.05, "percent_on_the_guest": 50}, "lowest_empty_orbital": {"eV": 3.71, "percent_on_the_guest": 59}}, "0": {"nearest_atoms_Å": {"O": [2.08, 2.09, 2.09, 2.09], "Ba": [2.58]}, "largest_move_of_a_host_atom_Å": 0.59, "the_cell's_moment_μB": 0, "highest_filled_orbital": {"eV": 2.42, "percent_on_the_guest": 66}, "lowest_empty_orbital": {"eV": 3.85, "percent_on_the_guest": 1}}}}, "DD-RSH-CAM": {"moments_and_shares": "Hirshfeld's and Voronoi's, in our DFT code", "by_charge": {"+6": {"nearest_atoms_Å": {"O": [1.85, 1.86, 1.92, 1.96, 1.97, 2.04]}, "largest_move_of_a_host_atom_Å": 2.86, "the_cell's_moment_μB": 4, "moment_on_the_guest_μB": 1.97, "highest_filled_orbital": {"eV": -0.47, "percent_on_the_guest": 0}, "lowest_empty_orbital": {"eV": 2.64, "percent_on_the_guest": 6}}, "+5": {"nearest_atoms_Å": {"O": [1.83, 1.84, 1.95, 1.99, 2.03, 2.1]}, "largest_move_of_a_host_atom_Å": 3.31, "the_cell's_moment_μB": 3, "moment_on_the_guest_μB": 2.04, "highest_filled_orbital": {"eV": -0.46, "percent_on_the_guest": 19}, "lowest_empty_orbital": {"eV": 3.72, "percent_on_the_guest": 54}}, "+4": {"nearest_atoms_Å": {"O": [1.88, 1.88, 1.88, 1.89]}, "largest_move_of_a_host_atom_Å": 0.69, "the_cell's_moment_μB": 4, "moment_on_the_guest_μB": 2.57, "highest_filled_orbital": {"eV": -0.52, "percent_on_the_guest": 0}, "lowest_empty_orbital": {"eV": 2.56, "percent_on_the_guest": 62}}, "+3": {"nearest_atoms_Å": {"O": [1.92, 1.92, 1.92, 1.92]}, "largest_move_of_a_host_atom_Å": 0.75, "the_cell's_moment_μB": 3, "moment_on_the_guest_μB": 2.19, "highest_filled_orbital": {"eV": 0.57, "percent_on_the_guest": 59}, "lowest_empty_orbital": {"eV": 4.09, "percent_on_the_guest": 58}}, "+2": {"nearest_atoms_Å": {"O": [2.01, 2.01, 2.01, 2.01]}, "largest_move_of_a_host_atom_Å": 0.59, "the_cell's_moment_μB": 2, "moment_on_the_guest_μB": 1.51, "highest_filled_orbital": {"eV": 1.04, "percent_on_the_guest": 58}, "lowest_empty_orbital": {"eV": 4.21, "percent_on_the_guest": 32}}, "+1": {"nearest_atoms_Å": {"O": [2.08, 2.08, 2.08, 2.08], "Ba": [2.56, 2.57]}, "largest_move_of_a_host_atom_Å": 0.56, "the_cell's_moment_μB": 1, "moment_on_the_guest_μB": 0.8, "highest_filled_orbital": {"eV": 1.27, "percent_on_the_guest": 53}, "lowest_empty_orbital": {"eV": 4.8, "percent_on_the_guest": 1}}, "0": {"nearest_atoms_Å": {"O": [2.09, 2.09, 2.09, 2.09], "Ba": [2.58]}, "largest_move_of_a_host_atom_Å": 0.6, "the_cell's_moment_μB": 0, "highest_filled_orbital": {"eV": 2.71, "percent_on_the_guest": 66}, "lowest_empty_orbital": {"eV": 4.83, "percent_on_the_guest": 1}}}}}, "structure": {"host": {"relaxed_in": "r²SCAN", "relaxed_by": "our DFT code", "cell": {"a": 3.972, "c": 4.113}, "sites": [["Ba", "1a", 0, 0, 0], ["Ti", "1b", 0.5, 0.5, 0.4818], ["O", "1b", 0.5, 0.5, 0.0394], ["O", "2c", 0.5, 0, 0.5223]], "starting_structure": "a measured one from the Crystallography Open Database"}, "defect_in_r²SCAN": {"supercell_vectors_Å": [[-3.972, -7.944, -4.113], [3.972, -7.944, 4.113], [-7.944, 3.972, 4.113]], "the_16_nearest_atoms_from_the_guest_by_charge_Å": {"+6": [["O", 0.05, 1.84, 0.0], ["O", 0.17, -0.13, -1.84], ["O", -1.9, -0.09, -0.13], ["O", -0.06, -0.12, 1.91], ["O", 0.33, -1.98, -0.07], ["O", 2.03, -0.11, 0.33], ["Ti", 2.37, -1.75, -0.44], ["Ba", -1.93, -2.05, 1.87], ["Ba", -2.03, 1.94, 1.95], ["Ba", 2.04, 1.93, 2.0], ["Ba", -1.89, 1.92, -2.21], ["Ba", 2.03, 1.79, -2.22], ["Ba", -1.87, -2.04, -2.24], ["Ba", 1.98, -2.07, 2.33], ["O", 3.52, -0.59, -1.61], ["Ti", 0.0, 3.95, -0.18]], "+5": [["O", -0.03, -0.02, -1.88], ["O", 0.05, -1.89, 0.09], ["O", -1.95, 0.04, 0.08], ["O", 1.98, 0.26, 0.03], ["O", 0.25, 2.01, 0.05], ["O", 0.0, 0.0, 2.1], ["Ti", 2.28, 2.32, -0.26], ["Ba", 2.01, -1.9, -2.0], ["Ba", -2.02, -1.98, -1.95], ["Ba", -1.96, 1.94, -2.07], ["Ba", -2.03, -2.02, 1.96], ["Ba", 1.98, -2.02, 2.07], ["Ba", -2.02, 1.99, 2.07], ["Ba", 1.79, 1.76, -2.71], ["Ba", 1.91, 1.93, 2.52], ["Ti", -0.09, -0.06, 3.92]], "+3": [["O", 0.01, -1.93, 0.02], ["O", 0.0, 1.94, 0.06], ["O", -1.94, 0.0, 0.04], ["O", 1.94, 0.0, 0.05], ["Ba", 0.02, 0.03, 2.69], ["Ba", -0.03, -0.01, -2.71], ["Ti", 2.08, 2.09, -0.16], ["Ti", -2.09, -2.08, -0.16], ["Ti", 2.09, -2.09, -0.18], ["Ti", -2.1, 2.09, -0.16], ["O", 1.95, 1.96, -1.96], ["O", -1.98, -1.98, -1.98], ["O", -1.98, 1.99, -1.97], ["O", 1.99, -1.98, -1.99], ["O", -1.95, -1.94, 2.13], ["O", 1.98, -1.98, 2.21]], "+2": [["O", 0.02, -2.02, 0.03], ["O", -2.02, 0.0, 0.05], ["O", 0.0, 2.02, 0.06], ["O", 2.03, 0.01, 0.05], ["Ba", 0.01, 0.03, 2.58], ["Ba", -0.02, -0.01, -2.58], ["Ti", 2.04, 2.05, -0.14], ["Ti", 2.05, -2.06, -0.16], ["Ti", -2.06, -2.05, -0.14], ["Ti", -2.07, 2.06, -0.14], ["O", 1.96, 1.97, -1.96], ["O", -1.98, -1.98, -1.98], ["O", -1.98, 1.99, -1.97], ["O", 1.99, -1.98, -1.99], ["O", -1.95, -1.95, 2.15], ["O", 1.98, -1.97, 2.21]], "+1": [["O", 2.08, 0.0, 0.04], ["O", -0.02, 2.08, 0.06], ["O", -0.02, -2.08, 0.03], ["O", -2.08, 0.0, 0.05], ["Ba", -0.01, 0.03, 2.57], ["Ba", -0.06, -0.02, -2.59], ["Ti", 1.96, 1.98, -0.14], ["Ti", 1.96, -2.0, -0.15], ["Ti", -2.03, 2.0, -0.13], ["Ti", -2.04, -2.0, -0.12], ["O", 1.92, 1.96, -1.97], ["O", 1.95, -1.97, -1.98], ["O", -1.99, 1.98, -1.96], ["O", -1.99, -1.97, -1.97], ["O", -1.96, -1.95, 2.15], ["O", 1.95, -1.97, 2.2]], "0": [["O", -0.01, 2.08, 0.05], ["O", 2.08, -0.01, 0.04], ["O", -2.08, -0.01, 0.04], ["O", -0.01, -2.08, 0.03], ["Ba", 0.02, 0.02, 2.59], ["Ba", -0.05, -0.03, -2.61], ["Ti", 1.95, 1.95, -0.15], ["Ti", 1.95, -1.98, -0.16], ["Ti", -1.98, 1.97, -0.14], ["Ti", -2.0, -1.98, -0.13], ["O", 1.94, 1.95, -2.0], ["O", -1.99, 1.98, -1.98], ["O", 1.97, -1.99, -2.01], ["O", -1.99, -1.99, -1.99], ["O", -1.96, -1.96, 2.15], ["O", 1.98, 1.99, 2.2]]}}}, "notes": {"on all the methods": ["By its imaginary polar vibration the perfect crystal would distort at 0 K, and these numbers are for the undistorted form.", "Charges from +6 to 0 were calculated, in a supercell of 60 atoms whose images lie 9.8 Å apart. There, at one mean-value k-point, away from Γ, VASP relaxed 86 defect structures with PBEsol, and then, with r²SCAN, the best at each charge that the defect held. A relaxation stops, often at its first step in the second functional, once it is predicted to gain under 4 meV more in the first or 8 meV in the second (16 after its first step), and that gain is counted. One that runs out of steps may have up to 50 meV left. The size correction (after Kumagai and Oba) uses a static permittivity taken as 21 to over 200 by axis. In our DFT code's perturbation theory with r²SCAN a polar vibration is imaginary, at 130i cm⁻¹, so the crystal has no static permittivity of its own, and that vibration is taken as real and very soft. Of the structures in PBEsol, 60 began from random places, at charges of +4, +3, +2, +1 and 0, and one of these came to no usable end. Where PBEsol left other forms near the best there, the lowest few were relaxed in r²SCAN too. That stage found no clearly lower state that is counted. After all that, two more structures were supplied, since other runs of ours suggested a lower state or a further stable charge. At +6 and +5 there were two that we had reached by relaxations, at this charge or others, from a starting structure with the guest in a host atom's place and that atom beside it. Each was relaxed in r²SCAN in the first supercell and, if it was sound there, in the larger one, which decides. At +6 and +5 it gave the only state that the defect holds by itself in r²SCAN. This study's search in PBEsol hadn't reached +6 and +5. Each form that we had reached so was also tried in PBEsol at any nearby charge where it seemed promising, and only the best were supplied.", "But for what was supplied, only its likeliest places and some random ones were calculated, so a lower one may have been missed.", "A guest that takes a host atom's site, and leaves that atom between the others, can count as this defect too, but the search often misses such forms. The values aren't compared with those of the two as separate defects, which may cost less.", "Only the nearest neighbours are listed, so longer bonds may be left out.", "Every value leaves out spin–orbit coupling, which in r²SCAN hardly changes the host's gap.", "The host was relaxed with its symmetry kept. On a coarser k-mesh that both codes took, VASP's gap with the supercell's PAW files differs from our DFT code's in HSE06 by −0.095 eV (−2.9%), and in DD-RSH-CAM by −0.104 eV (−2.4%). The conduction-band bottom is set by our DFT code's gap, so depths below it from VASP's cells would change by as much against VASP's own.", "DD-RSH-CAM's share of exact exchange comes from the electronic permittivity in r²SCAN, and wasn't made self-consistent. Fitted to the screening in the random-phase approximation on r²SCAN's bands, its inverse range is 1.45 Å⁻¹.", "The search can still miss a lower structure. In 91 settled defects of a random sample, twelve further random starting structures at each charge that they held lowered the least energy at some Fermi level by over 0.1 eV in 11, in r²SCAN's first supercell. The median of those falls was 0.4 eV (17% of the gap), and the largest 1.9 eV. Counting unstable charges too, 27 of 424 states fell by over 0.1 eV. This record's values include no such further random structures.", "To scale any error here, 0.1 eV is 3% of this crystal's gap in HSE06. The tests and other runs of ours that the methods' notes cite mostly used earlier builds of the programs."], "on r²SCAN": ["Aligned by the mean electrostatic potential, HSE06's valence-band top lies 0.73 eV below r²SCAN's, and its conduction-band bottom 0.40 eV above r²SCAN's, whose gap is 2.18 eV with the supercell's settings. Unless it is said below, a deep level stays put while those edges move, so its depth changes by that edge's shift.", "With r²SCAN, VASP also relaxed the states that are stable or nearly so in a larger supercell, of 130 atoms whose images lie 12.6 Å apart, and corrected them likewise. That changed their energies by +0.35 eV at +6, +0.12 eV at +5, −0.08 eV at +4, −0.09 eV at +3, −0.09 eV at +2, −0.11 eV at +1 and −0.13 eV at 0. The results include those changes, while the structures and the relaxation that follows a capture are the first cell's. Any other charge takes the change of the nearest one that was repeated. Counting from the valence-band top, the first cell alone gave (+6/+5) at 0.68 eV; (+5/+3) at 1.13 eV; (+3/+2) at 1.99 eV; (+2/+1) at 2.01 eV; (+1/0) at 2.88 eV. A still larger cell might move (+6/+5) and (+5/+3) by up to as much again, either way.", "The level (+5/+3) takes more than one electron at once, but there the charge +4 lies 0.01 eV higher, so near that a negative U isn't shown.", "At a charge of +2, with two unpaired electrons and 77% of the atoms' spin on one Ru, it has 4 O at 2.03 Å. At a charge of +1, with one unpaired electron and 74% of the atoms' spin on one Ru, it has 4 O at 2.08 Å. At a charge of +3, with three unpaired electrons and 74% of the atoms' spin on one Ru, it has 4 O at 1.94 Å, and 2 Ba atoms have moved 0.6 to 0.7 Å away from it. At a charge of 0, it has 4 O at 2.08 Å. At a charge of +5, with three unpaired electrons and 69% of the atoms' spin on one Ru, it has 6 O at 1.88 to 2.10 Å, and one Ti atom has moved 3.3 Å away from it.", "At a charge of +2 the defect can capture a hole from the valence-band top, which frees 1.98 eV. The atoms then move, by 2.4 amu^½ Å in mass-weighted distance, and give 0.95 eV to phonons, so the emission peaks at 1.03 eV. Of that relaxation, 0.34 eV is the correction for the cell's size, mostly for the ions' polarisation beyond it. The motion and its forces are only those within the cell. By the forces that set off that motion, the phonons' mean energy is 53 meV, and so the Huang–Rhys factor is 18. That makes the band 0.53 eV wide at half its height in the cold, and 0.60 eV at 300 K. The two states' parabolas cross 0.28 eV up, which is the classical barrier to capture without light. Any error in HSE06's gap passes into these energies. Stiff modes rule the phonons' mean energy, so the Huang–Rhys factor is a lower bound. This isn't the light of a transition within Ru's own d or f shells, which wasn't calculated. The hole is taken from its band's edge, though by this method it first traps itself in this crystal, by perhaps 0.20 eV, which would lower the zero-phonon line by as much. In our tests of an earlier version of this method in GaN, emission peaks were 0.15 to 0.9 eV too low, or 4 to 26% of its gap.", "Where Ru has a partly filled d or f shell, its levels are less sure, since r²SCAN misplaces such a shell. No run was made at a negative charge, since the search stops where PBEsol shows no level of the defect's own for more electrons, so such a state isn't ruled out. At a charge of +6 the correction for the cell's size is 2.0 eV. It takes the charge as a point, and hasn't been tested here at so high a charge, so what rests on that state is less sure than usual. The study stops at a charge of +6, though the defect may have more electrons to lose. So a level may be missing, and the formation energy too high where the Fermi level is low.", "With the Fermi level less than 0.67 eV above the valence-band top its energy is below zero, so it would form until it had pushed the Fermi level back.", "The size correction reaches 2.0 eV in the first supercell, so the energy at a charge of +6 and +5 is less sure. The level (+6/+5) lies inside r²SCAN's own valence band, and would leave the gap if it moved with that edge to HSE06's. The charge +2 is stable by only 0.01 eV, which is within this method's error, so it may not be stable at all. Its structure at a charge of +6 isn't described here, and may differ by bonds that are broken or made. In such a compound of Ti, HSE06's gap may be too wide as well as too narrow, and the levels' depths err with it. The edges' error also passes into the formation energies of charged states, and of those with a shallow or localised carrier.", "The chemical potentials rest on energies at 0 K in r²SCAN, by our DFT code, of the elements, the host and any competing phases, each relaxed within its symmetry and searched for lower magnetic states in small cells. Those phases were picked from lists of known and predicted crystals by earlier calculations and learned potentials' estimates, so one may have been missed. Unmeasured cells that seem to be only the host with a little of the guest weren't counted.", "At a charge of +6 and +5 it has in effect taken one Ti's site in the first supercell, so the atom without a site is the host's."], "on HSE06": ["Our DFT code then relaxed the perfect cell and seven of the defect's structures in HSE06, on the same lattice. The perfect cell's atoms moved by up to 0.03 Å, which gained 0.16 eV, and the defect's structures were given the same moves beforehand. The valence-band top and the gap of 3.35 eV are HSE06's by our DFT code for the crystal's own cell, whose atoms were relaxed likewise, but on a k-mesh and with its symmetry kept. That widened the gap by 0.04 eV.", "At each structure's end our DFT code searched for a lower electronic state, with the net spin free. The atoms were held in that search, so it can miss a state that is lower only once they have moved. For the states that count it found none more than 0.03 eV lower.", "Last, this hybrid relaxed the defect straight from each supplied structure. At +6 and +5 that gave the state that counts, whose gain on relaxing is from there.", "With r²SCAN, VASP also relaxed the states that are stable or nearly so in a larger supercell, of 130 atoms whose images lie 12.6 Å apart, and corrected them likewise. That changed their energies by +0.35 eV at +6, +0.12 eV at +5, −0.08 eV at +4, −0.09 eV at +3, −0.09 eV at +2, −0.11 eV at +1 and −0.13 eV at 0. HSE06 wasn't run in that cell, and its energies at those charges are given the same changes. A still larger cell might move a level by up to as much again, either way. Any other charge takes the change of the nearest one that was repeated.", "As the Fermi level rises through the gap, the defect's charge goes from +6 to +5, then +3, then +2, then +1, then 0. (+6/+5) lies 0.08 eV above the valence-band top and 3.26 eV below the conduction-band bottom. (+5/+3) lies 0.86 eV above the valence-band top and 2.49 eV below the conduction-band bottom. No negative state was found to be stable in the gap.", "Counting from the valence-band top, the study from r²SCAN's energies, in HSE06's gap of 3.31 eV on r²SCAN's structure, has (+6/+5) at 0.45 eV; (+5/+3) at 1.02 eV; (+3/+2) at 1.98 eV; (+2/+1) at 2.00 eV; (+1/0) at 2.86 eV.", "At a charge of +2, with two unpaired electrons and 72% of the atoms' spin on one Ru, it has 4 O at 2.02 Å. At a charge of +3, with three unpaired electrons and 70% of the atoms' spin on one Ru, it has 4 O at 1.92 Å, and 2 Ba atoms have moved 0.6 to 0.7 Å away from it. At a charge of +1, with one unpaired electron and 73% of the atoms' spin on one Ru, it has 4 O at 2.08 Å. At a charge of 0, it has 4 O at 2.09 Å. At a charge of +5, with three unpaired electrons and 64% of the atoms' spin on one Ru, it has 6 O at 1.85 to 2.11 Å, and one Ti atom has moved 3.3 Å away from it.", "The defect's own relaxation in HSE06 gained 0.23 eV at +6, 0.16 eV at +5, 0.07 eV at +4, 0.05 eV at +3, 0.03 eV at +2, 0.05 eV at +1 and 0.05 eV at 0.", "The atoms then move, by 3.1 amu^½ Å in mass-weighted distance, and give 1.10 eV to phonons, so the emission peaks at 0.74 eV. Of that relaxation, 0.33 eV is the correction for the cell's size, mostly for the ions' polarisation beyond it. The motion and its forces are only those within the cell. By the forces that set off that motion, the phonons' mean energy is 56 meV, and so the Huang–Rhys factor is 19. That makes the band 0.59 eV wide at half its height in the cold, and 0.66 eV at 300 K. The two states' parabolas cross 0.12 eV up, which is the classical barrier to capture without light. Any error in HSE06's gap passes into these energies. Stiff modes rule the phonons' mean energy, so the Huang–Rhys factor is a lower bound. This isn't the light of a transition within Ru's own d or f shells, which wasn't calculated. This hybrid's light, as it's calculated here, wasn't checked against measurement.", "Where Ru has a partly filled d or f shell, its levels are less sure, since its starting structures and spins come mostly from semilocal functionals, and a hybrid too can misplace such a shell. No run was made at a negative charge, since the search stops where PBEsol shows no level of the defect's own for more electrons, so such a state isn't ruled out. That near the valence-band top, and at so high a charge, (+6/+5) may not lie in the gap at all, given the error of the correction for the cell's size. At a charge of +6 the correction for the cell's size is 0.0 eV. It takes the charge as a point, and hasn't been tested here at so high a charge, so what rests on that state is less sure than usual. The study stops at a charge of +6, though the defect may have more electrons to lose. So a level may be missing where the Fermi level is low.", "In such a compound of Ti, HSE06's gap may be too wide as well as too narrow, and the levels' depths err with it.", "At a charge of +5 it has in effect taken one Ti's site in the first supercell, so the atom without a site is the host's."], "on DD-RSH-CAM": ["Our DFT code then relaxed the perfect cell and seven of the defect's structures in DD-RSH-CAM, on the same lattice. The perfect cell's atoms moved by up to 0.04 Å, which gained 0.24 eV, and the defect's structures were given the same moves beforehand. The valence-band top and the gap of 4.31 eV are DD-RSH-CAM's by our DFT code for the crystal's own cell, whose atoms were relaxed likewise, but on a k-mesh and with its symmetry kept. That widened the gap by 0.05 eV. DD-RSH-CAM's share of exact exchange falls from 100% at short range to 18% at long range, which is the inverse of the crystal's electronic permittivity, and is half way between at 0.3 Å. Where a band edge is made of d levels whose shell isn't full, DD-RSH-CAM's gap can be far too wide: by 1 to 3 eV in the monoxides from MnO to NiO (Liu et al., 2020, J. Phys.: Condens. Matter 32, 015502). In our tests it is 0.7 eV too wide in TiO₂, whose shell is empty, and in LiCoO₂, whose cobalt has no moment, it is 6.5 eV where HSE06 gives 4.2.", "At each structure's end our DFT code searched for a lower electronic state, with the net spin free. The atoms were held in that search, so it can miss a state that is lower only once they have moved. At a charge of +6 the state that counts is that search's, with four unpaired electrons, and lies 0.08 eV below the state with two unpaired electrons from which the search began, which is part of its gain on relaxing.", "Last, this hybrid relaxed the defect straight from each supplied structure. At +6 and +5 that gave the state that counts, whose gain on relaxing is from there.", "With r²SCAN, VASP also relaxed the states that are stable or nearly so in a larger supercell, of 130 atoms whose images lie 12.6 Å apart, and corrected them likewise. That changed their energies by +0.35 eV at +6, +0.12 eV at +5, −0.08 eV at +4, −0.09 eV at +3, −0.09 eV at +2, −0.11 eV at +1 and −0.13 eV at 0. DD-RSH-CAM wasn't run in that cell, and its energies at those charges are given the same changes. A still larger cell might move a level by up to as much again, either way. Any other charge takes the change of the nearest one that was repeated.", "As the Fermi level rises through the gap, the defect's charge goes from +6 to +5, then +4, then +3, then +2, then +1, then 0. (+6/+5) lies 0.50 eV above the valence-band top and 3.81 eV below the conduction-band bottom. (+5/+4) lies 1.08 eV above the valence-band top and 3.23 eV below the conduction-band bottom. (+4/+3) lies 1.25 eV above the valence-band top and 3.06 eV below the conduction-band bottom. (+3/+2) lies 2.39 eV above the valence-band top and 1.92 eV below the conduction-band bottom. (+2/+1) lies 2.82 eV above the valence-band top and 1.50 eV below the conduction-band bottom. (+1/0) lies 3.81 eV above the valence-band top and 0.50 eV below the conduction-band bottom. No negative state was found to be stable in the gap.", "Counting from the valence-band top, the study from r²SCAN's energies, in HSE06's gap of 3.3 eV, has (+6/+5) at 0.45 eV; (+5/+3) at 1.02 eV; (+3/+2) at 1.98 eV; (+2/+1) at 2.00 eV; (+1/0) at 2.86 eV. That puts (+6/+5) 2.85 eV, (+5/+3) 2.28 eV, (+3/+2) 1.32 eV, (+2/+1) 1.31 eV and (+1/0) 0.45 eV below HSE06's conduction-band bottom.", "At a charge of +2, with two unpaired electrons and 75% of the atoms' spin on one Ru, it has 4 O at 2.01 Å. At a charge of +3, with three unpaired electrons and 72% of the atoms' spin on one Ru, it has 4 O at 1.92 Å, and 2 Ba atoms have moved 0.6 to 0.7 Å away from it. At a charge of +1, with one unpaired electron and 74% of the atoms' spin on one Ru, it has 4 O at 2.08 Å. At a charge of +4, with four unpaired electrons and 64% of the atoms' spin on one Ru, it has 4 O at 1.88 Å. At a charge of 0, it has 4 O at 2.09 Å.", "The defect's own relaxation in DD-RSH-CAM gained 0.63 eV at +6, 0.29 eV at +5, 0.15 eV at +4, 0.11 eV at +3, 0.06 eV at +2, 0.05 eV at +1 and 0.06 eV at 0.", "At a charge of +2 the defect can capture a hole from the valence-band top, which frees 2.39 eV. The atoms then move, by 2.8 amu^½ Å in mass-weighted distance, and give 1.08 eV to phonons, so the emission peaks at 1.31 eV. Of that relaxation, 0.33 eV is the correction for the cell's size, mostly for the ions' polarisation beyond it. The motion and its forces are only those within the cell. By the forces that set off that motion, the phonons' mean energy is 62 meV, and so the Huang–Rhys factor is 17. That makes the band 0.61 eV wide at half its height in the cold, and 0.67 eV at 300 K. The two states' parabolas cross 0.40 eV up, which is the classical barrier to capture without light. Any error in DD-RSH-CAM's gap passes into these energies. Stiff modes rule the phonons' mean energy, so the Huang–Rhys factor is a lower bound. This isn't the light of a transition within Ru's own d or f shells, which wasn't calculated. This hybrid's light, as it's calculated here, wasn't checked against measurement.", "Where Ru has a partly filled d or f shell, its levels are less sure, since its starting structures and spins come mostly from semilocal functionals, and a hybrid too can misplace such a shell. No run was made at a negative charge, since the search stops where PBEsol shows no level of the defect's own for more electrons, so such a state isn't ruled out. At a charge of +6 the correction for the cell's size is 0.1 eV. It takes the charge as a point, and hasn't been tested here at so high a charge, so what rests on that state is less sure than usual. The study stops at a charge of +6, though the defect may have more electrons to lose. So a level may be missing where the Fermi level is low.", "The charge +4 is stable by only 0.08 eV, which is within this method's error, so it may not be stable at all.", "The search can miss holes that are trapped on separate anions, and the hybrid was given a further start for them only where its notes say so, on one choice of atoms. So a state with several holes may lie lower than any here, by some tenths of an eV or more, which would move or add levels on the valence band's side.", "At a charge of +6 and +5 it has in effect taken one Ti's site in the first supercell, so the atom without a site is the host's."]}, "run_times": ["HSE06 single point, with a search for lower states, in our DFT code, 2 runs (60 to 61 atoms): 219 to 3,670 s each on 8 vCPUs (AMD EPYC, Intel Xeon).", "HSE06 relaxation, with a search for lower states, in our DFT code, 6 runs (60 to 61 atoms): 163 to 1,350 s each on 8 vCPUs (AMD EPYC, Intel Xeon).", "HSE06 band edges of the host in our DFT code (5 atoms): 8 s on 16 vCPUs (AMD EPYC).", "HSE06 relaxation of the host's own cell in our DFT code (5 atoms): 14 s on 8 vCPUs (AMD EPYC).", "HSE06 band edges of the host in our DFT code (5 atoms): 40 s on 8 vCPUs (Intel Xeon).", "DD-RSH-CAM single point, with a search for lower states, in our DFT code, 2 runs (60 to 61 atoms): 339 to 1,119 s each on 8 vCPUs (AMD EPYC).", "DD-RSH-CAM relaxation, with a search for lower states, in our DFT code, 6 runs (60 to 61 atoms): 299 to 2,396 s each on 8 vCPUs (AMD EPYC).", "DD-RSH-CAM band edges of the host in our DFT code (5 atoms): 9 s on 16 vCPUs (AMD EPYC).", "DD-RSH-CAM relaxation of the host's own cell in our DFT code (5 atoms): 21 s on 8 vCPUs (AMD EPYC).", "DD-RSH-CAM band edges of the host in our DFT code (5 atoms): 21 s on 8 vCPUs (AMD EPYC).", "HSE06 relaxation, with a search for lower states, in our DFT code, 2 runs (61 atoms): 27 to 39 s each on one H100.", "DD-RSH-CAM relaxation, with a search for lower states, in our DFT code, 3 runs (60 to 61 atoms): 25 to 108 s each on one H100.", "HSE06 single point of a reference in our DFT code (2 atoms): 45 s on 8 vCPUs (AMD EPYC).", "r²SCAN single point, with a search for lower states, in our DFT code, 7 runs (60 to 61 atoms): 29 to 97 s each on 8 vCPUs (AMD EPYC, AMD EPYC 9755, Intel Xeon).", "r²SCAN single point of a reference in our DFT code (2 atoms): 10 s on 8 vCPUs (AMD EPYC).", "G₀W₀ of the host in our DFT code (5 atoms): 9 s on 16 vCPUs (AMD EPYC).", "G₀W₀ of a doped supercell in our DFT code (61 atoms): 42 s on 16 vCPUs (AMD EPYC)."]}